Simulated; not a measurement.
{"formula": "Ca2Pd7Al12", "space_group": "P-6", "property": "electric field gradients and quadrupole couplings", "method": {"name": "r²SCAN", "program": "our DFT code", "known_error": "In our tests on 74 crystals, 83 quadrupole couplings of various elements lay typically 10% from the measured ones, and within 25% four times in five, though small ones can be far off."}, "notes": ["The gradients are for atoms at rest. Vzz is the tensor's principal value of largest size. A coupling is the size of eQVzz/h, for the isotope's tabulated quadrupole moment Q (Stone, IAEA, INDC(NDS)-0833, 2021). A site's number counts its element's sites in the structure's order."], "caution": "Some of these results are doubtful; see the notes after them.", "values": {"sites": {"Ca1": {"Vzz_1e21_V_per_m2": 0.03}, "Ca2": {"Vzz_1e21_V_per_m2": -1.45, "asymmetry": 0.0, "isotope": "43Ca", "quadrupole_coupling_size_MHz": 1.44, "highest_NQR_line_MHz": 0.308}, "Pd1": {"Vzz_1e21_V_per_m2": null}, "Pd2": {"Vzz_1e21_V_per_m2": -3.18, "asymmetry": 0.19, "isotope": "105Pd", "quadrupole_coupling_size_MHz": 50.7, "highest_NQR_line_MHz": 15.1}, "Pd3": {"Vzz_1e21_V_per_m2": 7.72, "asymmetry": 0.86, "isotope": "105Pd", "quadrupole_coupling_size_MHz": 123, "highest_NQR_line_MHz": 33.3}, "Al1": {"Vzz_1e21_V_per_m2": 1.07, "asymmetry": 0.36, "Vzz_axis": "at right angles to c", "isotope": "27Al", "quadrupole_coupling_size_MHz": 3.8, "highest_NQR_line_MHz": 1.11}, "Al2": {"Vzz_1e21_V_per_m2": 1.57, "asymmetry": 0.27, "Vzz_axis": "at right angles to c", "isotope": "27Al", "quadrupole_coupling_size_MHz": 5.56, "highest_NQR_line_MHz": 1.65}, "Al3": {"Vzz_1e21_V_per_m2": -1.59, "asymmetry": 0.51, "Vzz_axis": "at right angles to c", "isotope": "27Al", "quadrupole_coupling_size_MHz": 5.64, "highest_NQR_line_MHz": 1.62}, "Al4": {"Vzz_1e21_V_per_m2": -1.47, "asymmetry": 0.48, "Vzz_axis": "along c", "isotope": "27Al", "quadrupole_coupling_size_MHz": 5.21, "highest_NQR_line_MHz": 1.5}}}, "structure": {"cell": {"a": 9.879, "c": 4.183}, "sites": [["Ca", "1a", 0, 0, 0], ["Ca", "1d", "1/3", "2/3", 0.5], ["Pd", "1e", "2/3", "1/3", 0], ["Pd", "3j", 0.0151, 0.4615, 0], ["Pd", "3k", 0.2482, 0.2435, 0.5], ["Al", "3j", 0.1578, 0.7694, 0], ["Al", "3j", 0.3749, 0.206, 0], ["Al", "3k", 0.0133, 0.2808, 0.5], ["Al", "3k", 0.5468, 0.412, 0.5]], "relaxed_in": "r²SCAN", "starting_structure": "a calculated one from the Alexandria database"}, "ground_state": {"method": "r²SCAN", "program": "our DFT code", "energy_above_hull_meV_per_atom": 27, "magnetic_order": "none"}, "notes_on_the_results": {"notes": ["In 10²¹ V/m², Vzz comes out as +0.16 (asymmetry 0.00) at Pd1. That isn't given as a value, since it changes much with the k-points.", "By Löwdin's projections, Al2's p orbital along the axis of Vzz holds 0.72 electrons, and the two across it 0.78 each on average; Al3's p orbital along the axis of Vzz holds 0.84 electrons, and the two across it 0.75 each on average; Al4's p orbital along the axis of Vzz holds 0.78 electrons, and the two across it 0.68 each on average. These counts move charge from anions to cations, so they compare only between sites with like neighbours, and to about 0.03 electron. In our tests an imbalance of under 0.2 electron followed the gradient poorly.", "The gradient at Pd2 and Pd3 is what is left of large parts that cancel. In our repeats of gradients over 0.3 × 10²¹ V/m² that passed our other checks, our DFT code's and VASP's sizes differed by over a quarter at 3 of 36 sites of Pd and 12 of 55 of Pt.", "At Ca1, Ca2, Pd2 and Pd3, a coarser mesh of k-points may change the gradient by up to a quarter, or by 0.04 × 10²¹ V/m² where it is small.", "At Ca1 the asymmetry comes out as 0.00, and 43Ca's coupling and highest NQR line as 0.029 and 0.006 MHz. Only Vzz is given as a value, and it shows only that the gradient is near zero, since in a metal so small a one may be mostly the k-mesh's noise.", "Where the asymmetry is near 1, Vzz's sign and axis say little."]}, "run_times": {"this_property": ["Our DFT code, r²SCAN single point with electric field gradients, 2 runs (21 atoms): 16 s (300 k-points) and 30 s (735 k-points) on 16 vCPUs (AMD EPYC).", "Our DFT code, r²SCAN single point (21 atoms, 300 k-points): 20 s on 16 vCPUs (AMD EPYC).", "Together these used 18 vCPU-minutes."]}}